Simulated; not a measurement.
{"formula": "Ge3Si13", "space_group": "P1", "property": "dielectric response", "method": {"name": "r²SCAN perturbation theory, at 0 K", "program": "dft", "known_error": "In our tests against measurements, in r²SCAN, electronic permittivities of main-group and closed-shell compounds were typically 4% too high (65 crystals), and static ones under 20 were 4% off (85, mostly measured at room temperature)."}, "notes": ["In our tests on crystals that have gaps under 1.5 eV and no Pb or Bi, the electronic permittivity was up to 40% off.", "The indices and the reflectance, at normal incidence, hold well below the gap and above the vibrations, and the polarisability is by Clausius and Mossotti's relation. A single permittivity is a mean over directions, and the single index and the reflectance follow from the mean electronic permittivity. The principal indices are listed lowest first, and the birefringence is their spread.", "Tensors have x along a and y in the plane of a and b, and a Born tensor is that of the atom at its site's listed position, with a row for each direction of the field. An element's sites are numbered in the structure's order.", "The listed frequencies are harmonic, at Γ and transverse, with each degenerate set given once. Stability away from Γ wasn't calculated.", "The static permittivity is for a cell that keeps its shape, so it leaves out any part from a piezoelectric strain."], "caution": "Some of these results are doubtful; see the notes after them.", "values": {"static_permittivity": 12.2, "electronic_permittivity": 12.2, "ionic_permittivity": 0.01, "refractive_index": 3.49, "principal_refractive_indices": [3.494, 3.494, 3.495], "birefringence": 0.001, "reflectance_below_the_gap": 0.308, "electronic_polarisability_Å3_per_formula_unit": 62.0, "static_permittivity_tensor": [[12.2, 0, 0], [0, 12.2, 0], [0, 0, 12.2]], "electronic_permittivity_tensor": [[12.2, 0, 0], [0, 12.2, 0], [0, 0, 12.2]], "born_charges_e": [{"site": "Ge1", "mean": 0.09, "tensor": [[0.08, -0.05, 0.02], [-0.04, 0.12, -0.01], [0.04, -0.06, 0.08]]}, {"site": "Ge2", "mean": 0.02, "tensor": [[0.03, 0.03, 0], [-0.04, 0.02, 0], [0.02, 0.03, 0.02]]}, {"site": "Ge3", "mean": 0.09, "tensor": [[0.05, -0.06, 0.06], [-0.03, 0.04, -0.03], [0.04, 0, 0.18]]}, {"site": "Ge4", "mean": 0.08, "tensor": [[0.04, 0.02, 0.01], [-0.03, 0.08, 0.05], [-0.01, 0.05, 0.13]]}, {"site": "Ge5", "mean": 0.0, "tensor": [[-0.02, 0.01, -0.01], [0, 0.01, 0.03], [0.05, -0.03, -0.01]]}, {"site": "Ge6", "mean": 0.01, "tensor": [[-0.01, 0, 0.02], [-0.01, 0.04, 0.02], [-0.05, -0.01, 0]]}, {"site": "Si1", "mean": -0.02, "tensor": [[-0.02, -0.01, -0.01], [0.01, -0.02, 0.01], [0, -0.04, -0.01]]}, {"site": "Si2", "mean": 0.02, "tensor": [[0, -0.01, 0], [0.02, -0.02, 0.07], [-0.01, 0.01, 0.07]]}, {"site": "Si3", "mean": 0.06, "tensor": [[0.11, 0.06, -0.04], [0.01, 0.06, -0.03], [-0.02, 0.03, 0.01]]}, {"site": "Si4", "mean": -0.03, "tensor": [[-0.03, 0, -0.02], [-0.02, -0.02, 0.01], [0.01, 0.01, -0.04]]}, {"site": "Si5", "mean": 0.01, "tensor": [[0, -0.03, 0.06], [-0.01, 0.01, -0.08], [0, 0, 0.03]]}, {"site": "Si6", "mean": -0.06, "tensor": [[-0.07, 0.01, -0.01], [0.1, -0.03, 0.01], [0.02, 0.02, -0.08]]}, {"site": "Si7", "mean": 0.0, "tensor": [[0.01, -0.07, -0.02], [-0.02, 0.01, -0.06], [0.04, -0.06, -0.01]]}, {"site": "Si8", "mean": 0.01, "tensor": [[0.07, 0.02, -0.02], [-0.04, -0.03, 0.03], [-0.04, -0.02, -0.01]]}, {"site": "Si9", "mean": -0.02, "tensor": [[-0.01, 0.02, 0.03], [-0.03, -0.02, -0.03], [-0.03, 0.05, -0.01]]}, {"site": "Si10", "mean": -0.01, "tensor": [[-0.01, 0.01, 0], [0.08, 0.03, -0.06], [-0.02, 0.04, -0.04]]}, {"site": "Si11", "mean": 0.02, "tensor": [[0.04, 0.04, -0.02], [-0.04, -0.02, 0.05], [-0.06, 0.04, 0.04]]}, {"site": "Si12", "mean": -0.04, "tensor": [[-0.03, -0.01, 0], [0.01, -0.05, 0.06], [0, -0.08, -0.05]]}, {"site": "Si13", "mean": -0.01, "tensor": [[-0.01, 0, 0], [-0.01, -0.02, 0.04], [-0.01, -0.06, -0.01]]}, {"site": "Si14", "mean": 0.0, "tensor": [[-0.02, 0.01, 0.02], [0.07, 0.04, -0.04], [-0.03, 0.03, -0.03]]}, {"site": "Si15", "mean": -0.1, "tensor": [[-0.13, -0.01, 0.02], [0.02, -0.07, 0], [-0.03, -0.01, -0.1]]}, {"site": "Si16", "mean": -0.05, "tensor": [[-0.04, 0.01, 0.02], [0.01, -0.04, -0.01], [0.01, 0.02, -0.06]]}, {"site": "Si17", "mean": -0.04, "tensor": [[-0.05, 0.04, -0.01], [-0.02, -0.02, 0.03], [0.02, -0.02, -0.03]]}, {"site": "Si18", "mean": -0.04, "tensor": [[0.02, 0.04, -0.06], [-0.06, -0.09, 0], [-0.02, -0.01, -0.06]]}, {"site": "Si19", "mean": 0.05, "tensor": [[0.11, -0.07, -0.02], [-0.05, 0.02, -0.07], [0.02, -0.03, 0.03]]}, {"site": "Si20", "mean": -0.02, "tensor": [[-0.04, 0, 0], [0.1, 0.03, 0.02], [0, 0, -0.05]]}, {"site": "Si21", "mean": -0.04, "tensor": [[-0.03, 0.01, 0.04], [0, -0.04, -0.04], [-0.02, 0.04, -0.03]]}, {"site": "Si22", "mean": -0.02, "tensor": [[-0.02, -0.02, -0.02], [-0.01, -0.02, 0], [0.03, -0.02, -0.03]]}, {"site": "Si23", "mean": -0.01, "tensor": [[0.06, 0.01, 0], [-0.04, -0.06, -0.02], [-0.03, 0.02, -0.03]]}, {"site": "Si24", "mean": 0.07, "tensor": [[0.03, -0.01, 0], [0.06, 0.11, 0], [0.05, 0, 0.08]]}, {"site": "Si25", "mean": -0.03, "tensor": [[-0.07, 0.04, 0], [-0.02, -0.05, 0.07], [-0.02, 0.05, 0.03]]}, {"site": "Si26", "mean": -0.01, "tensor": [[-0.01, -0.01, -0.01], [0.02, -0.01, -0.01], [0.03, 0, -0.01]]}], "infrared_active_frequencies_cm-1": [94, 98, 104, 107, 108, 116, 119, 123, 127, 128, 133, 136, 140, 141, 142, 150, 159, 161, 165, 166, 170, 176, 178, 182, 185, 188, 190, 199, 203, 206, 211, 221, 237, 247, 255, 267, 268, 274, 275, 286, 299, 302, 318, 320, 322, 329, 340, 344, 351, 361, 364, 371, 382, 384, 387, 392, 393, 396, 398, 401, 413, 414, 414, 422, 429, 434, 438, 442, 443, 446, 456, 461, 464, 466, 468, 469, 471, 472, 473, 474, 475, 476, 477, 477, 479, 481, 483, 485, 489, 490, 504, 506, 507], "permittivity_that_each_adds": [0.0, 0.0, 0.0, 0.0, 0.0, 0.0, 0.0, 0.0, 0.0, 0.0, 0.0, 0.0, 0.0, 0.0, 0.0, 0.0, 0.0, 0.0, 0.0, 0.0, 0.0, 0.0, 0.0, 0.0, 0.0, 0.0, 0.0, 0.0, 0.0, 0.0, 0.0, 0.0, 0.0, 0.0, 0.0, 0.0, 0.0, 0.0, 0.0, 0.0, 0.0, 0.0, 0.0, 0.0, 0.0, 0.0, 0.0, 0.0, 0.0, 0.0, 0.0, 0.0, 0.0, 0.0, 0.0, 0.0, 0.0, 0.0, 0.0, 0.0, 0.0, 0.0, 0.0, 0.0, 0.0, 0.0, 0.0, 0.0, 0.0, 0.0, 0.0, 0.0, 0.0, 0.0, 0.0, 0.0, 0.0, 0.0, 0.0, 0.0, 0.0, 0.0, 0.0, 0.0, 0.0, 0.0, 0.0, 0.0, 0.0, 0.0, 0.0, 0.0, 0.0], "other_optical_frequencies_cm-1": [], "highest_polar_longitudinal_frequency_cm-1": 507}, "structure": {"cell": {"a": 6.714, "b": 8.667, "c": 12.257, "alpha": 106.43, "beta": 90, "gamma": 104.97}, "sites": [["Ge", "1a", 0, 0, 0], ["Ge", "1a", 0.0032, 0.497, 0.2536], ["Ge", "1a", 0.1283, 0.8701, 0.1274], ["Ge", "1a", 0.1905, 0.0639, 0.3193], ["Ge", "1a", 0.3793, 0.6246, 0.8759], ["Ge", "1a", 0.8143, 0.4341, 0.9385], ["Si", "1a", 0.0653, 0.1853, 0.6891], ["Si", "1a", 0.0655, 0.6875, 0.4431], ["Si", "1a", 0.13, 0.3708, 0.8758], ["Si", "1a", 0.1901, 0.5599, 0.5647], ["Si", "1a", 0.2516, 0.7503, 0.7496], ["Si", "1a", 0.2558, 0.2512, 0.0017], ["Si", "1a", 0.3173, 0.9346, 0.4436], ["Si", "1a", 0.3197, 0.4359, 0.189], ["Si", "1a", 0.3789, 0.1247, 0.6286], ["Si", "1a", 0.4431, 0.3147, 0.3156], ["Si", "1a", 0.4449, 0.8107, 0.0662], ["Si", "1a", 0.5025, 0.9987, 0.7522], ["Si", "1a", 0.5033, 0.4998, 0.5024], ["Si", "1a", 0.5612, 0.1819, 0.9396], ["Si", "1a", 0.566, 0.6866, 0.1912], ["Si", "1a", 0.6273, 0.3732, 0.626], ["Si", "1a", 0.6268, 0.8721, 0.3786], ["Si", "1a", 0.6854, 0.0616, 0.0664], ["Si", "1a", 0.6932, 0.5614, 0.8108], ["Si", "1a", 0.7492, 0.2452, 0.2538], ["Si", "1a", 0.7527, 0.7488, 0.5031], ["Si", "1a", 0.8139, 0.937, 0.6888], ["Si", "1a", 0.8719, 0.123, 0.3798], ["Si", "1a", 0.8734, 0.6217, 0.1282], ["Si", "1a", 0.9395, 0.8102, 0.8105], ["Si", "1a", 0.9394, 0.3113, 0.5655]], "relaxed_in": "r²SCAN", "starting_structure": "a calculated one from the Open Quantum Materials Database"}, "ground_state": {"method": "r²SCAN", "program": "dft", "energy_above_hull_meV_per_atom": 5, "magnetic_order": "none"}, "notes_on_the_results": {"notes": ["The k-mesh may be coarse for the vibrations. It wasn't refined further, since a small error in their forces would change the static permittivity by under 4%.", "The least direct gap is only 0.87 eV in r²SCAN, whose gaps are usually too narrow, so the electronic permittivity and the figures that grow with it may be too large. In our tests r²SCAN's ε∞ was 7% above measurement in GaAs, but 29% in Cu₂O, whose band edge has d states.", "The lowest optical vibration's kinetic energy is 56% Ge and 44% Si, and the highest one's 99% Si.", "The remaining notes are on the crystal's structure and ground state.", "At its size, the gap in r²SCAN is typically 20 to 40% too narrow, by our tests, and can be under half the real one."]}, "run_times": {"this_property": ["r²SCAN DFPT Γ-point phonons, permittivity and Born charges with their ground state (32 atoms, 40 k-points, 140-point k-mesh for the density and further k-points of its own for the field's response): 8.8 min on 16 vCPUs (AMD EPYC)."]}}